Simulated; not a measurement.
{"formula": "KInS2", "space_group": "C2/c", "property": "relaxed structure and ground state", "method": {"name": "r²SCAN+rVV10", "program": "dft", "in_general": "The crystal is relaxed with density functional theory in a plane-wave PAW code, using r²SCAN+rVV10, with spin. That is r²SCAN, a meta-GGA functional, with the nonlocal rVV10 term for dispersion forces. DFT starts from a learned potential's guess (PET-MAD or PET-OMat) where that lies near the starting structure, and from the starting structure too where the guess goes far. A few collinear magnetic orders are tried wherever a moment survives, and the relaxation keeps the starting symmetry unless such an order lowers it. All this is at 0 K, for perfectly ordered crystals, without zero-point energy, spin–orbit coupling or a Hubbard U."}, "values": {"volume_Å3_per_atom": 27.72, "density_g_per_cm3": 3.27, "formation_energy_eV_per_atom": -1.162, "cohesive_energy_eV_per_atom": 3.59, "band_gap_eV": 2.66, "least_direct_gap_eV": 2.66, "magnetic_order": "none"}, "structure": {"cell": {"a": 10.991, "b": 10.99, "c": 14.999, "beta": 101.72}, "sites": [["K", "8f", 0.0412, 0.1966, 0.3819], ["K", "8f", 0.2089, 0.4506, 0.1195], ["In", "8f", 0.0992, 0.1827, 0.6549], ["In", "8f", 0.1497, 0.4309, 0.8479], ["S", "4e", 0, 0.4336, 0.25], ["S", "4e", 0, 0.9536, 0.25], ["S", "8f", 0.0443, 0.3146, 0.9494], ["S", "8f", 0.2008, 0.0627, 0.5522], ["S", "8f", 0.2387, 0.1959, 0.2447]], "relaxed_in": "r²SCAN+rVV10", "starting_structure": "a measured one from the Crystallography Open Database", "before_relaxation": {"space_group": "C2/c", "cell": {"a": 11.003, "b": 10.995, "c": 15.021, "beta": 100.6}, "sites": [["K", "8f", 0.0342, 0.1874, 0.384], ["K", "8f", 0.2168, 0.4382, 0.1165], ["In", "8f", 0.1004, 0.1885, 0.6552], ["In", "8f", 0.1478, 0.4361, 0.8448], ["S", "4e", 0, 0.4284, 0.25], ["S", "4e", 0, 0.9487, 0.25], ["S", "8f", 0.0485, 0.3129, 0.9464], ["S", "8f", 0.2017, 0.0643, 0.5557], ["S", "8f", 0.2403, 0.1879, 0.2494]]}}, "measured": ["Measured at an unlisted temperature: a = 11.003 Å, b = 10.995 Å, c = 15.021 Å and β = 100.60° (Eisenmann and Hofmann, Zeitschrift für Kristallographie 195, 318, 1991; COD 8104474). The relaxed volume is 0.7% smaller. In the measured cell, the relaxed fractional coordinates put every atom within 0.18 Å of its measured place."], "notes_on_the_results": {"notes": ["Relaxed KInS₂: space group C2/c, 32 atoms in the primitive cell, 27.72 Å³ per atom, 3.27 g/cm³", "Neighbours: K1 has 7 S (6 at 3.15 to 3.30 and 1 at 3.86 Å) and 3 K (1 at 3.86, 1 at 3.88 and 1 at 3.91 Å) [1 more S at 4.15 Å]. K2 has 7 S at 3.18 to 3.78 Å [1 more S at 4.25 Å]. In1 and In2 have 4 S at 2.45 to 2.48 Å [InS₄ tetrahedron, angles 103 to 115°]. S1, S2 and S5 have 2 In at 2.46 to 2.48 Å (105 to 106° apart) and 4 K at 3.25 to 3.39 Å. S3 and S4 have 2 In at 2.45 to 2.46 Å (104 to 105° apart) and 3 K (2 at 3.15 to 3.19 and 1 at 3.78 to 3.86 Å). The shortest K–In distance is 3.84 Å and In–In 3.86 Å.", "Formation energy: −1.162 eV per atom, from bcc K (space group Im-3m), fcc In (space group Fm-3m) and orthorhombic S₈ (space group Fddd).", "Magnetism: no moments survive from a start with parallel spins.", "Band gap (r²SCAN+rVV10): 2.66 eV, direct, at Γ."]}, "run_times": {"this_calculation": ["The learned potential PET-MAD, first guess at the structure, which DFT may not use (32 atoms): 13 s on 4 vCPUs (AMD EPYC).", "r²SCAN+rVV10 single point, 2 runs (32 atoms): 10 s (12 k-points, spin-polarised) and 14 s (48 k-points) on 16 vCPUs (AMD EPYC).", "r²SCAN+rVV10 relaxation (32 atoms, 12 k-points, 6 steps): 34 s on 16 vCPUs (Intel Xeon).", "r²SCAN+rVV10 single point with band energies, 2 runs (32 atoms, 16 k-points): 14 s (bands at 5 k-points) and 28 s (bands at 51 k-points) on 16 vCPUs.", "Together these used 28 vCPU-minutes."]}}